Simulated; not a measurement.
{"formula": "TiMoAs4", "space_group": "Cm", "property": "optical response and colour of a metal", "method": {"name": "r²SCAN", "program": "dft", "known_error": "In our tests on 21 metals, its reflectance near 633 nm missed the measured one by 4 percentage points in the median, but by 19 to 28 in copper, TiN and AuAl₂, and in an earlier test by 38 in VN."}, "notes": ["The spectrum is that of independent particles, without local fields or spin–orbit coupling. The free electrons' damping isn't calculated, but taken as 0.1 eV. The transitions between bands are smeared by 0.1 eV, and their lifetimes, which would smooth peaks and dips, are left out.", "A reflectance is a flat surface's at normal incidence, and the colour is that of its mirror reflection in daylight. They and ε are means over polarisations. The film is free-standing and has that mean ε, and the sunlight is AM1.5G. The sphere is far smaller than the wavelength, and a value for a range is a mean over photon energy."], "caution": "The crystal's structure or ground state is in some doubt; see the notes after the results.", "values": {"unscreened_plasma_energy_of_free_electrons_eV": null, "polarisation_of_plasmon_and_onset": "none, as they are those of the mean ε", "lowest_plasmon_eV": null, "interband_onset_eV": null, "reflectance_percent": {"450 nm": 52, "550 nm": 50, "633 nm": 52, "650 nm": 53}, "permittivity_at_633_nm": {"ε1": 16, "ε2": 25}, "interband_ε2": {"0.5 eV": 25, "0.75 eV": 17, "1 eV": 15, "1.25 eV": 17, "1.5 eV": 21, "2 eV": 24, "3 eV": 22, "5 eV": 16}, "colour_CIELAB": {"L*": 76, "a*": 1, "b*": -1, "C*": 1}, "sunlight_absorbed_by_an_opaque_piece_percent": 49, "daylight_through_a_10_nm_film_percent": 18, "width_of_hyperbolic_range_eV": 0.0, "absorption_of_a_small_sphere_in_water_um2_per_um3": {"400 to 700 nm": 7.5, "700 to 1350 nm": 2.4}, "mean_interband_ε2_from_800_to_2500_nm": 18}, "structure": {"cell": {"a": 9.226, "b": 3.344, "c": 7.707, "beta": 119.42}, "sites": [["Ti", "2a", 0, 0, 0], ["Mo", "2a", 0.3122, 0, 0.3929], ["As", "2a", 0.0104, 0, 0.6632], ["As", "2a", 0.2973, 0, 0.7232], ["As", "2a", 0.5604, 0, 0.3009], ["As", "2a", 0.7559, 0, 0.0983]], "relaxed_in": "r²SCAN", "starting_structure": "a calculated one from the Open Quantum Materials Database"}, "ground_state": {"method": "r²SCAN", "program": "dft", "energy_above_hull_meV_per_atom": 0, "magnetic_order": "none"}, "notes_on_the_results": {"notes": ["In this method it is a semimetal, whose few free carriers depend on how the Fermi level is smeared. Their plasma energy comes out about 0.8 eV (1.0 nearly perpendicular to the ab plane, 0.8 along b and 0.5 at 5° from a), which is too rough to count as a value, and the plasmon gets none either.", "Up to 8 eV, the mean ε₂ of the transitions between bands has a local peak of 25 at 1.9 eV. It is already over 1 at 0.3 eV, the lowest energy that is looked at, so no onset is given.", "At 633 nm, depending on the polarisation, the reflectance runs from 51 to 54%, a contrast of 3 points.", "The absorption of a small sphere of it in water has no strong, clear peak between 0.5 and 5 eV, but rises to 34 μm² per μm³ by 5 eV. The sphere's plasmon needs ε₁ near −3.5 and a small ε₂.", "From 3.99 eV to 4.27 eV, ε₁ is negative for one polarisation and positive for another. But to count as hyperbolic it has to be larger in size than ε₂ in both, and no such range is 0.05 eV wide. Within that stretch it comes nearest at 4.08 eV, where ε is −2.4 + 25i at 5° from a and 2.3 + 22i nearly perpendicular to the ab plane.", "The remaining notes are on the crystal's structure and ground state.", "The ground state's bands, in r²SCAN, touch or overlap only slightly, and that functional can close a real gap."]}, "run_times": {"this_property": ["r²SCAN single point with independent-particle optics (6 atoms, 300 k-points, 85 bands, k·p interpolation between the k-points): 59 s on 4 vCPUs (AMD EPYC)."]}}